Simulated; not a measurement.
{"formula": "Zr2NiAl3", "space_group": "R-3m", "property": "surface energy and work function", "of": {"face": "(0 1 -1 2)", "termination": "half a plane of Al, with Zr at 0.91 Å beneath it as cut"}, "method": {"name": "r²SCAN on a slab", "program": "dft", "known_error": "In our r²SCAN tests on four faces of Fe and Ni, work functions were 0.25 to 1.0 eV too low, and Fe's mean surface energy matched measurement; other magnets' are untested."}, "notes": ["The slab was started in the crystal's magnetic order, and no other was tried at the face.", "The surface stress is rough: in our test on one face of a metal, it went from 0.8 to 1.9 N/m with the mesh and the thickness.", "The moments are sizes, for each element's outermost atoms, however deep those lie. Each is within a sphere whose radius is about 0.4 of its atom's shortest bond, so a change in that bond at the face changes the value by that alone.", "The cut leaves half of one plane on each side, and a face that ends in a whole plane can have very different values.", "The slab is bare and stoichiometric. A learned potential (PET-OMat) chose its cut and starting positions, from which r²SCAN relaxed it. A reconstruction may have been missed, and no other thickness was tried."], "caution": "The crystal's structure or ground state is in some doubt; see the notes after the results.", "values": {"surface_energy_J_per_m2": 2.08, "work_function_eV": 3.86, "tensile_surface_stress_averaged_over_directions_N_per_m": 2.4, "outer_atoms_move_out_from_slab_middle_A": {"Al": -0.12}, "moment_within_spheres_of_topmost_atoms_μB": {"Zr": 0.06, "Ni": 0.27}, "their_moment_within_spheres_in_the_crystal_μB": {"Zr": 0.37, "Ni": 0.43}}, "structure": {"cell": {"a": 5.257, "c": 12.473}, "sites": [["Zr", "6c", 0, 0, 0.3734], ["Ni", "3a", 0, 0, 0], ["Al", "9d", 0.5, 0, 0.5]], "relaxed_in": "r²SCAN", "starting_structure": "a calculated one from the Materials Project", "slab": {"atoms": 36, "thickness_A": 11.0, "surface_cell": {"a": 5.26, "b": 10.3, "gamma": 90.0}}}, "ground_state": {"method": "r²SCAN", "program": "dft", "energy_above_hull_meV_per_atom": 8, "magnetic_order": "antiferromagnetic"}, "notes_on_the_results": {"notes": ["The cut breaks 29.6 Zr–Al (2.99 to 3.07 Å), 7.4 Al–Al (2.63 Å), 7.4 Ni–Al (2.57 Å), 7.4 Zr–Ni (3.08 Å) and 7.4 Zr–Zr (3.20 Å) bonds per nm², for the two new faces together.", "Another cut of this face gives 2.07 J/m², as the mean of its two sides.", "Another cut of this face gives 2.02 J/m², as the mean of its two sides.", "The remaining notes are on the crystal's structure and ground state.", "DFT often gives a metal weak moments that the real one lacks, so this one's may not be real."]}, "run_times": {"this_property": ["The learned potential PET-OMat, first guess at the structure, which DFT may not use (12 atoms): 9 s on 4 vCPUs (Intel Xeon).", "The learned potential PET-OMat, screening and relaxations of candidate slabs, 4 runs (at most 96 atoms): from 40 s (1 face) to 2.2 min (12 faces) on 16 vCPUs (Intel Xeon), summing to 4.5 min.", "r²SCAN relaxation in a fixed cell, 5 runs (spin-polarised, cell with vacuum): from 30 s (24 atoms, 49 k-points, 5 steps) to 3.6 min (72 atoms, 16 k-points, 5 steps) on 16 vCPUs, summing to 8.5 min.", "r²SCAN single point, 9 runs (spin-polarised): from 21 s (12 atoms, 968 k-points) to 9.2 min (72 atoms, 36 k-points, cell with vacuum) on 16 vCPUs, summing to 21 min.", "Together these used 9.1 vCPU-hours.", "These runs were for 5 cuts of its faces together."]}}